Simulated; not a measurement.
{"formula": "MoNiAsO", "space_group": "Pmmn", "property": "magnetic ground state among collinear orders", "method": {"name": "r²SCAN", "program": "dft", "known_error": "On metals of V to Ni other than oxides and halides in our tests, it told rightly whether a magnet has a net moment or is an antiferromagnet in 82 of 96, made strong magnets' net moments 14% too large on average, and gave moments to 13 of 22 that have no magnetic order. Its competing phases and elements may have used any of our builds. Put on one zero, their energies agreed within 0.13 meV per atom in nine of ten, but about one magnetic run in fifty ended in another state."}, "structure": {"origin_choice": 2, "cell": {"a": 3.041, "b": 3.663, "c": 8.636}, "sites": [["Mo", "2a", 0.25, 0.25, 0.1505], ["Ni", "2b", 0.25, 0.75, 0.5517], ["As", "2a", 0.25, 0.25, 0.6993], ["O", "2b", 0.25, 0.75, 0.0151]], "relaxed_in": "r²SCAN", "starting_structure": "a calculated one from the Open Quantum Materials Database"}, "values": {"magnetic_order": "none", "kind_of_order_is_decided_in_this_method": true, "net_moment_μB_per_formula_unit": 0.0}, "ground_state": {"method": "r²SCAN", "program": "dft", "energy_above_hull_meV_per_atom": 371}, "notes_on_the_results": {"notes": ["The crystal's relaxation began in space group P4/nmm with 8 atoms in the primitive cell, and didn't keep that symmetry.", "No lower state came from starting with parallel or opposed spins."]}}